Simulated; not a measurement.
{"formula": "AgHgGaBr4", "space_group": "I-4", "property": "relaxed structure and formation energy", "method": {"name": "r²SCAN+rVV10", "program": "our DFT code"}, "notes": ["A learned potential took the relaxation's first steps, and DFT finished it. No distortion of lower symmetry was looked for, except any that an order of spins or orbitals brings, so the crystal may be unstable against one.", "The values with spin–orbit coupling rest on a further run, with no atom moved. All the others leave it out. In our tests on six compounds, our DFT code and VASP differed by 0.01 eV per atom on average in the coupling's effect on the formation energy.", "The hull is built from a list of measured and predicted phases of these elements, in the same method. Most of those were relaxed by a learned potential and then loosely by DFT, which in a few left the potential's cell as it was.", "In our tests the cohesive energies of 22 transition metals missed by 0.4 eV per atom on average, and a compound carries its elements' errors in proportion.", "Our list of phases has no other structure of this formula, so none was compared.", "r²SCAN+rVV10 puts Cu's and Ag's filled d levels too high, so such a compound's gap is typically 1 to 2 eV too narrow, and can close."], "structure": {"cell": {"a": 8.484, "c": 5.656}, "sites": [["Ag", "2a", 0, 0, 0], ["Hg", "2b", 0, 0, 0.5], ["Ga", "2c", 0, 0.5, 0.25], ["Br", "8g", 0.1198, 0.3106, 0.0071]], "relaxed_in": "r²SCAN+rVV10", "before_relaxation": {"source": "a calculated one from the Alexandria database", "space_group": "I-4", "cell": {"a": 8.771, "c": 5.924}, "sites": [["Ag", "2a", 0, 0, 0], ["Hg", "2b", 0, 0, 0.5], ["Ga", "2c", 0, 0.5, 0.25], ["Br", "8g", 0.1099, 0.3082, 0.0179]]}}, "values": {"formation_energy_eV_per_atom": -0.648, "energy_above_hull_meV_per_atom": 38, "cohesive_energy_eV_per_atom": 2.49, "band_gap_eV": 1.92, "gap_is_direct": false, "least_direct_gap_eV": 2.39, "density_g_per_cm3": 5.69, "volume_Å3_per_atom": 29.08, "magnetic_order": "none", "formation_energy_with_spin_orbit_eV_per_atom": -0.635, "band_gap_with_spin_orbit_eV": 1.87, "least_direct_gap_with_spin_orbit_eV": 2.34, "dimensions_of_bonding": 3, "is_polar": false, "nearest_neighbours_Å": {"Ga–Br": 2.35, "Ag–Br": 2.83, "Ag–Hg": 2.83}, "neighbours": {"Ag": "4 Br at 2.83 Å and 2 Hg at 2.83 Å", "Hg": "2 Ag at 2.83 Å (180° apart)", "Ga": "4 Br at 2.35 Å [GaBr₄ tetrahedron]", "Br": "1 Ga at 2.35 Å and 1 Ag at 2.83 Å (Ga–Br–Ag 119°)"}, "lowest_mixture_of_other_formulas": [{"formula": "HgGaBr4", "space_group": "P-1", "share_of_atoms": 0.857, "formation_energy_eV_per_atom": -0.8, "structure_is_by_analogy": true}, {"formula": "Ag", "share_of_atoms": 0.143}], "energy_above_that_mixture_meV_per_atom": 38}, "notes_on_the_results": {"notes": ["Through its 4 Br, Ag shares corners with 4 Ga. Through its 4 Br, Ga shares corners with 4 Ag. That count leaves out Hg.", "The formation energy is relative to fcc Ag, solid Hg, α-Ga and solid Br₂.", "No moments survive from a start with parallel spins.", "The band gap is indirect, from the zone-boundary point k = (1, 0, 0) to a point near k = (0.04, 0.19, 0.34). The least direct gap lies at the zone-boundary point k = (1, 0, 0). Here k is in the reciprocal axes of the conventional cell."], "on_the_method": {"known_error": "On compounds with a large volume per atom in our tests, it missed measured formation enthalpies by 0.06 eV per atom and volumes by 1.7% on average. Its competing phases and elements may have used any of our builds. Put on one zero, their energies agreed within 0.13 meV per atom in nine of ten, but about one magnetic run in fifty ended in another state."}}, "run_times": {"relaxation_and_ground_state": ["The learned potential PET-MAD, first guess at the structure, which DFT may not use (7 atoms): 14 s on 4 vCPUs (Intel Xeon).", "Our DFT code, r²SCAN+rVV10 single point, 3 runs (7 atoms): from 8 s (45 k-points, spin-polarised) to 12 s (256 k-points) on 4 vCPUs (Intel Xeon), summing to 28 s.", "Our DFT code, r²SCAN+rVV10 relaxation (7 atoms, 45 k-points, 5 steps): 13 s on 4 vCPUs (Intel Xeon).", "Our DFT code, r²SCAN+rVV10 single point with band energies, 3 runs (7 atoms, 45 k-points): from 9 s (bands at 20 k-points) to 12 s (bands at 42 k-points) on 4 vCPUs (Intel Xeon), summing to 31 s.", "Our DFT code, r²SCAN+rVV10+SOC single point with band energies (7 atoms, 32 k-points, bands at 9 k-points): 21 s on 4 vCPUs (Intel Xeon).", "Together these used 7.1 vCPU-minutes."]}}